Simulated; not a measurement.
{"film": "amorphous InGaZnO₄ (cooled at 3 K/ps)", "defect": "one H in an oxygen vacancy", "method": "Plane-wave PAW DFT in VASP 6.6.1, with the potentials In_d, Ga_d_GW, Zn, O and H, at 450 eV, in a periodic amorphous cell of about 72 metal atoms, made self-consistent at the one k-point (¼, ¼, ¼). Each run begins with a rough one in PBEsol, which in a charged cell gives a BRMIX warning, as it starts from neutral atoms. Every run is a single point at a structure that r²SCAN relaxed in our DFT code, in a cell that a learned potential had quenched. A defect's structure is a minimum from a search about one site. It needn't be the lowest there, nor its charge the stable one. The cell has one defect for about 100 O, and a uniform background cancels any charge. Its O are matched to the perfect film's by the least movement, which also names any vacant site, and a distance from the defect is from the nearest of that site and its H. r²SCAN and LAK are meta-GGAs, and HSE06 is a screened hybrid. A quadrupole coupling, as NMR sees it, is C_Q = eQV_zz/h, where V_zz is the largest principal value in size of the electric field gradient at the nucleus, with the atoms at rest and no spin. η is that tensor's asymmetry, from 0 to 1, and near 1 the sign of C_Q means little. Q is 2.85783 for ²H, −25.58 for ¹⁷O, 772 for ¹¹⁵In, 107 for ⁷¹Ga and 122 for ⁶⁷Zn, in mb (Pyykkö, Mol. Phys. 116, 1328, 2018), the last good to 8%. The cores are frozen, so their polarisation is left out. The atoms described are any H, any hydroxyl's O, the nearest metal to any H on metal and, where electrons are trapped, the nearby metal or pair of metals whose spheres gain most s electrons in r²SCAN. Beside an H, those must also match the metals that hold the electrons in our DFT code. If that leaves no O or no metal, the most changed one is added, which is that within 4 Å whose 1s level the defect moves most, up or down. In, Ga and Zn count as bonded to O within 2.65, 2.35 and 2.5 Å, and to H within 2.45, 2.2 and 2.25, and H to O within 1.3.", "film's_making": "The film is modelled by 8 cubic, periodic and stoichiometric cells of 168 atoms, with no surface and no hydrogen of their own. A learned potential cooled each from a melt, at 3 K/ps from 1,900 to 700 K, at no pressure. r²SCAN relaxed the cells to zero pressure, though a cube keeps a shear stress of about 1 GPa, and aged them: it put a vacancy (neutral, and +2) or a proton at each O, or a hydride beside each metal atom, relaxed, undid that and relaxed again, and kept any form that was over 0.04 eV lower with no O–O or metal–metal bond. A wider search can still find lower ones. A sputtered or ALD film isn't made so, and its structure may differ.", "known_errors": "Against PySCF's r²SCAN with all electrons in 11 small molecules, the gradients at In, Ga and Zn were on average 10 to 12% too small with the usual potentials, and 2 to 4% with semicore ones, which free the next s and p shells. With either they were about 4% too small at O, and 3% too large at H. In four cells of amorphous InGaZnO₄, semicore potentials raised In's by 10%, Ga's by 9% and Zn's by 4%. No value here is corrected for that. In five defects' cells with the usual potentials, a cutoff of 600 eV or four k-points moved an element's in r²SCAN by under 1% on average. No larger cell was tried, and no second code has repeated a film.", "lab_check": "Against seven measured couplings of Zn, Ga and O in crystalline oxides and hydroxides, r²SCAN's median miss was 20%, which misses our bar of 15%, LAK's 20% and HSE06's 18%. r²SCAN's were 20 to 26% too small at three Ga, 43% at the one Zn, and up to 17% too large at three O. With semicore potentials, which we tried afterwards, its median miss was 18%. We found none at In or H, or in a film.", "series": "Quadrupole couplings: single H atoms in oxygen vacancies in amorphous InGaZnO₄ (cooled at 3 K/ps)", "cell": {"name": "cell 7, site 75", "atoms_with_no_defect": "In24 Ga24 Zn24 O96", "side_Å": 12.9, "film's_density_g/cm³": 5.88}, "charge": "−1", "hydrogen_is": "H on metal", "metals_about_the_vacant_site_in_the_perfect_film": "In3", "atoms_within_4_Å_of_the_defect_or_described_below,_by_their_numbers_in_this_cell,_xyz_in_Å": "the vacant site: -0.35 0.62 -2.77; H 167: 0.00 0.00 0.00; In 15: 0.48 1.29 -1.14; In 8: -1.87 1.73 -2.69; Ga 42: -1.79 -0.08 0.78; In 13: -0.28 -1.17 -3.57; O 112: -1.09 -1.80 0.86; Ga 38: 0.38 -2.44 -0.04; O 109: -1.07 1.11 2.06; O 139: 1.32 2.15 0.70; Ga 29: 0.75 1.40 2.28; O 101: -2.69 0.39 -0.83; O 84: 2.35 1.10 -1.96; Zn 64: 2.25 1.00 -3.98; O 145: 1.70 -0.83 -4.27; O 99: -3.08 0.36 -3.81; O 147: -1.01 3.02 -1.13; O 150: 0.74 -2.22 -1.85; O 124: 1.44 2.78 -4.03; O 161: -1.72 3.03 -4.30; O 149: -2.12 -2.03 -2.85; O 73: 1.94 -2.51 0.84; O 164: 1.76 -0.16 2.90; Ga 28: -3.36 -0.98 -2.01; O 144: -1.16 -1.39 -5.60; Ga 31: -0.02 3.63 -4.72; O 165: -3.19 -0.52 1.98; Ga 33: -2.91 -0.85 -5.20; Zn 65: 2.47 -2.16 -2.94", "about_this_form": ["A wider search in r²SCAN has since found a lower form at this site and charge.", "Its H is bonded as at charge +1, and metals nearby trap the two further electrons. Except in Ga-rich films with no In, such forms nearly always lie over their site's form at +1 in HSE06, even with the Fermi level at the conduction edge.", "The film doesn't go back once this defect is undone, so its changes include a lasting rearrangement."], "nuclei": [{"nucleus": "²H of atom 167", "is": "an H on metal", "neighbours_(and_how_many_O_each_metal_has)": "In at 1.79 Å (3 O), Ga at 1.95 Å (4 O); nearest O at 2.27 and 2.58 Å", "C_Q_MHz": {"r²SCAN": 0.052, "LAK": 0.054, "HSE06": 0.052}, "η": {"r²SCAN": 0.33, "LAK": 0.31, "HSE06": 0.36}}, {"nucleus": "¹⁷O of atom 112", "is": "the most changed O within 4 Å", "neighbours_(and_how_many_O_each_metal_has)": "Ga at 1.84 Å (4 O), Ga at 1.85 Å (4 O), Zn at 2.06 Å (5 O); H at 2.27 Å", "from_the_defect_Å": 2.27, "in_the_perfect_film": "Ga at 1.86 Å (4 O), Ga at 1.87 Å (4 O), In at 2.20 Å (5 O)", "moved_from_there_Å": 1.72, "in_the_perfect_film_in_r²SCAN": {"C_Q_MHz": 5.74, "η": 0.48}, "C_Q_MHz": {"r²SCAN": -3.64, "LAK": -3.45, "HSE06": -3.83}, "η": {"r²SCAN": 0.75, "LAK": 0.67, "HSE06": 0.76}}, {"nucleus": "¹¹⁵In of atom 15", "is": "a metal with a share of the trapped electrons", "neighbours": "O at 2.05, 2.20 and 2.29 Å; H at 1.79 Å; nearest metal In at 2.85 Å", "from_the_defect_Å": 1.79, "in_the_perfect_film": "O at 2.04, 2.06, 2.13, 2.20 and 2.31 Å; nearest metal In at 3.14 Å", "moved_from_there_Å": 0.14, "s_electrons_gained_in_r²SCAN": 0.1, "in_the_perfect_film_in_r²SCAN": {"C_Q_MHz": 293, "η": 0.51}, "C_Q_MHz": {"r²SCAN": 208, "LAK": 208, "HSE06": 220}, "η": {"r²SCAN": 0.71, "LAK": 0.63, "HSE06": 0.68}}, {"nucleus": "¹¹⁵In of atom 8", "is": "a metal with a share of the trapped electrons", "neighbours": "O at 2.07, 2.14, 2.20, 2.28 and 2.43 Å; nearest metal In at 2.85 Å", "from_the_defect_Å": 1.89, "in_the_perfect_film": "O at 2.08, 2.09, 2.15, 2.17, 2.18 and 2.41 Å; nearest metal Zn at 2.99 Å", "moved_from_there_Å": 0.22, "s_electrons_gained_in_r²SCAN": 0.07, "in_the_perfect_film_in_r²SCAN": {"C_Q_MHz": -86, "η": 0.48}, "C_Q_MHz": {"r²SCAN": 119, "LAK": -118, "HSE06": 125}, "η": {"r²SCAN": 0.93, "LAK": 0.97, "HSE06": 0.97}}], "other_atoms_within_4_Å": {"columns": "the atom (and its neighbours), its distance from the defect in Å, C_Q in MHz in the perfect film in r²SCAN, the same here in r²SCAN, LAK and HSE06, and η here in r²SCAN", "rows": ["Ga 42 (4 O and 1 H, was 4 O) 1.95 23.9 6.0 6.2 6.4 0.39", "In 13 (5 O, was 6 O) 1.96 188 -141 -136 -154 0.81", "Ga 38 (4 O) 2.47 -16.4 27.0 27.1 27.8 0.32", "O 109 (InGa2) 2.58 6.28 6.12 5.73 6.34 0.51", "O 139 (InGa2) 2.62 5.92 5.29 4.86 5.54 0.72", "Ga 29 (4 O) 2.78 -13.1 16.1 16.1 16.8 0.55", "O 101 (In2Ga2) 2.84 -3.96 -3.80 -3.70 -3.91 0.32", "O 84 (InGaZn) 2.86 4.76 4.99 4.60 5.20 0.59", "Zn 64 (4 O) 2.89 -18.8 18.9 19.3 19.4 0.73", "O 145 (InZn3) 2.92 -1.86 -2.31 -2.12 -2.36 0.78", "O 99 (InGa2Zn) 2.93 3.14 3.39 3.20 3.48 0.78", "O 147 (In3Zn) 2.98 -2.79 -3.43 -3.18 -3.59 0.52", "O 150 (InGa2Zn) 2.99 2.06 -2.21 -2.06 -2.34 0.41", "O 124 (GaZn2) 3.08 5.23 5.04 4.66 5.23 0.26", "O 161 (InGaZn) 3.17 3.73 4.06 3.70 4.24 0.35", "O 149 (InGaZn) 3.19 4.27 4.59 4.31 4.72 0.28", "O 73 (In2Ga) 3.28 4.84 5.28 4.96 5.48 0.56", "O 164 (In3Ga) 3.40 -2.72 -2.50 -2.36 -2.59 0.15", "Ga 28 (5 O) 3.49 -22.9 -21.1 -21.3 -22.0 0.69", "O 144 (In2GaZn) 3.57 -2.41 -2.55 -2.47 -2.67 0.33", "Ga 31 (4 O) 3.60 13.3 15.8 15.8 16.5 0.59", "O 165 (Ga2Zn) 3.79 4.59 3.13 2.95 3.24 0.73", "Ga 33 (4 O) 3.83 -17.7 -17.7 -17.7 -18.5 0.76", "Zn 65 (4 O) 3.96 19.6 20.0 20.3 20.2 0.79"]}, "run_times": ["r²SCAN ground state, with core levels and field gradients, in VASP, 2 runs (168 atoms): 906 to 1,044 s each on 16 vCPUs (AMD EPYC, Intel Xeon).", "LAK ground state, with core levels and field gradients, in VASP (168 atoms): 649 s on 16 vCPUs (Intel Xeon).", "HSE06 ground state, with core levels and field gradients, in VASP (168 atoms): 4,043 s on 16 vCPUs (AMD EPYC)."]}